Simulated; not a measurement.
{"formula": "Ba4ZrTi3O12", "space_group": "I4mm", "property": "lattice thermal conductivity", "of": {"temperature_K": 300}, "method": {"name": "harmonic phonons by finite displacements in r²SCAN", "program": "Our DFT code for the forces and phonopy 4.13 for the interpolation, with our own scripts for the force constants and sums", "known_error": "In our tests of r²SCAN, 11 of 136 crystals with a measured structure had an imaginary mode, and in 7 crystals whose lowest mode was at 20i to 73i cm⁻¹, VASP's lay within 9 cm⁻¹ of it."}, "notes": ["The remaining notes are on the crystal's structure and ground state.", "The gap in r²SCAN is typically 20 to 30% too narrow, by our tests."], "structure": {"cell": {"a": 8.073, "c": 8.209}, "sites": [["Ba", "8c", 0.2493, 0.2493, 0], ["Zr", "2a", 0, 0, 0.2525], ["Ti", "2a", 0, 0, 0.7505], ["Ti", "4b", 0, 0.5, 0.2376], ["O", "2a", 0, 0, -0.0004], ["O", "2a", 0, 0, 0.5147], ["O", "4b", 0, 0.5, 0.0163], ["O", "8d", 0.2496, 0, 0.7561], ["O", "8d", 0.2585, 0, 0.2594]], "relaxed_in": "r²SCAN", "starting_structure": "an ordered model of a disordered alloy, made by putting other elements into a structure from the Materials Project or the Crystallography Open Database and relaxing it with the learned potential PET-OMat"}, "values": {"conductivity_W_per_m_K": null}, "ground_state": {"method": "r²SCAN", "program": "our DFT code", "energy_above_hull_meV_per_atom": 7, "magnetic_order": "none"}, "notes_on_the_results": {"notes": ["No conductivity was calculated, since the Boltzmann equation needs every phonon to be real.", "There are imaginary modes at 3 of the 4 wavevectors that were calculated. The lowest calculated mode is 234i cm⁻¹ at Γ. It has 58% of its kinetic energy on Ti and 42% on O, and moves the atoms mostly perpendicular to c. So the crystal would distort at 0 K, unless zero-point motion prevents it. Heat can make such a structure stable, which harmonic phonons can't show."]}, "run_times": {"this_property": ["Our DFT code, r²SCAN single point (20 atoms, 128 k-points): 33 s on 4 vCPUs (AMD EPYC).", "Our DFT code, r²SCAN single point, 90 runs: from 15 s (20 atoms, 128 k-points) to 83 s (40 atoms, 64 k-points) on 16 vCPUs, summing to 51 min.", "Our DFT code, r²SCAN DFPT permittivity and Born charges with their ground state (20 atoms, 4×4×4 k-mesh, 4×4×4 k-mesh for the density and further k-points of its own for the field's response): 14 s on 16 vCPUs (AMD EPYC).", "phonopy, phonon spectrum and thermal properties from given force constants (20 atoms): 6 s on 4 vCPUs (Intel Xeon).", "phonopy, phonon density of states from given force constants (20 atoms): 2 s on 4 vCPUs (Intel Xeon).", "Together these used 14 vCPU-hours."]}}